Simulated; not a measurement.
{"material": "amorphous SiO₂/largely crystalline HfO₂ with an oxide layer of 75% Tc and 25% Ge", "family": "dipole layers between amorphous silica and largely crystalline hafnia", "design": {"dopant": "Ge", "codopant": "Tc", "share": 75}, "added_cations_1e14_per_cm2": {"Ge": 1.81, "Tc": 5.44}, "method": "Learned potentials made this structure. NEP89 quenched the two films, and PET-MAD relaxed them, and then, with every mass set to 25 u, melted the middle of the stack at 5000 K, held it at 3200 K for 4.5 ps, cooled it to 1400 K in 9 ps and then to 100 K, and relaxed it. r²SCAN at 500 eV (PAW, Γ point, dipole correction) then relaxed it for up to 12 steps, towards 0.12 eV/Å. Atoms tagged 0 stayed where the potentials put them, and those tagged 2 moved as one body. The undoped stacks' and crystalline oxides' values were calculated beforehand in the DFT code, with the same PAW files. A threshold shift is the vacuum step of a blank, which is the same stack with a layer of HfO₂, less this stack's. In trials with Tc alone, no chain of bonds joined the silica to the hafnia in 8 of 11 cells. The shift of such a cell is that of two separate faces with the oxide between them, and not of a bonded gate stack.", "check_against_measurements": "This method missed its check: for six elements, differences between mean shifts were 0.32 V off, where 0.25 was allowed and predicting no change gives 0.44. That supports a large change's direction, and not its size. The other quantities are unchecked. No measured shift was compared for Ge. No measured shift was compared for Tc.", "limits": "There is no silicon channel, gate metal or fixed charge, and the layer was put at the interface by hand. The potentials have no explicit long-range electrostatics. PET-MAD's energies favour large dipoles more than r²SCAN's do, so it probably exaggerates differences between layers. The slab's free faces can set its gap. The melt's height is fixed by an assumed volume for each oxide, which the added thickness mostly repeats.", "note": "This is one small glass. Its step scatters from glass to glass by 0.6 to 1.2 V, depending on the layer, so only the mean of many is a prediction. A state's shares are as the DFT code divides it among the atoms, and another division would give other shares.", "zero_of_the_shifts": "The blank only adds HfO₂ to HfO₂, which should shift nothing, yet its vacuum step lies 0.26 ± 0.05 V from that of the stack with no layer, for an unknown cause. So the zero of these shifts is unsure by about that much, and those from the blank were mostly more negative than the measured ones.", "r2SCAN": {"vacuum_step_hafnia_less_silica_eV": -0.168, "slab_gap_eV": 0.318, "highest_filled_state_shares": {"O": 0.93, "Si": 0.0, "Hf": 0.06, "Tc": 0.01, "Ge": 0.0}, "lowest_empty_state_shares": {"O": 0.47, "Si": 0.01, "Hf": 0.0, "Tc": 0.51, "Ge": 0.01}, "threshold_shift_V": -1.122, "largest_force_left_eV_per_angstrom": 0.286, "dopants": {"Ge": {"effective_coordination_number": 3.97, "oxygen_bond_angstrom": 1.742, "share_of_its_oxygens_on_Si": 0.57, "share_of_its_oxygens_on_Hf": 0.0}, "Tc": {"effective_coordination_number": 4.15, "oxygen_bond_angstrom": 1.743, "share_of_its_oxygens_on_Si": 0.08, "share_of_its_oxygens_on_Hf": 0.38}}, "Si_O_Si_bridges": 44, "oxygens_on_one_Si": 8, "O_O_bonds": 0}, "structure_from_the_learned_potentials": {"cell_angstrom": [10.5, 10.5, 31.0], "elements": "O O O Si O Si Si Si Si O O O Si O O Si O O Si O Si O O Si O Si O Si O Si O O O O O Si O O Si O Si O O O O O O Si O O O O O O O Si O Si Si Si Si O Si O O O O O Si O O O O Hf O Hf Hf O O O O O O O O O Hf Hf O O O Hf O Hf O O O O Hf O Hf O O O Hf O Hf Hf O O O O Hf Hf Hf O Hf Hf O Hf O O O Hf Hf Hf O O O Hf O Hf O O O O O O O O Hf O O O Tc Tc O O O O O Tc Ge O O O O O Tc O O O O O O O O Tc O O O O O Tc O O Ge", "tags": "101001111001011111000011000010001111110101010010000100011110101101010100221221221222211121211122222122112111212212211112111122121221112121111222111111111111111111111111111111111", "positions_angstrom": [[3.537, 7.21, 12.009], [8.64, 5.703, 7.291], [2.188, 9.764, 8.876], [5.654, 4.928, 6.482], [6.681, 10.021, 8.591], [5.332, 0.291, 8.256], [0.495, 4.038, 11.566], [4.63, 8.134, 11.231], [1.631, 4.828, 9.0], [6.353, 4.644, 7.928], [8.553, 8.902, 7.173], [1.184, 2.646, 11.997], [1.719, 0.686, 8.272], [7.905, 0.984, 11.723], [8.137, 6.137, 11.605], [8.978, 10.342, 11.221], [2.722, 0.673, 11.589], [9.372, 10.024, 21.275], [2.967, 1.622, 5.703], [2.766, 3.223, 5.392], [8.082, 9.222, 8.67], [2.188, 3.916, 7.761], [7.9, 7.816, 9.485], [1.265, 1.236, 11.191], [8.873, 7.211, 5.144], [7.969, 4.474, 8.138], [9.904, 9.843, 5.132], [2.728, 4.519, 6.346], [9.48, 3.998, 12.048], [0.227, 0.651, 5.673], [0.451, 7.987, 6.514], [4.494, 1.259, 5.21], [7.018, 3.532, 11.929], [9.025, 10.179, 9.593], [8.224, 4.374, 9.71], [3.411, 8.807, 8.425], [1.286, 1.524, 9.583], [6.103, 7.542, 11.385], [8.563, 2.838, 5.75], [10.498, 0.295, 11.621], [8.208, 5.837, 5.72], [4.516, 0.665, 9.606], [2.876, 1.287, 7.297], [5.262, 1.673, 11.799], [8.455, 3.114, 7.364], [5.592, 3.574, 5.616], [2.902, 5.29, 9.943], [9.53, 8.482, 5.96], [0.432, 0.506, 7.289], [6.58, 5.996, 5.673], [1.726, 0.815, 5.011], [4.213, 8.208, 9.681], [4.114, 5.325, 6.607], [0.811, 6.047, 8.3], [7.326, 1.817, 5.335], [7.684, 7.604, 11.09], [0.522, 8.337, 17.059], [4.281, 0.551, 11.208], [1.164, 4.494, 16.391], [1.43, 6.865, 7.048], [6.756, 1.972, 12.334], [1.761, 5.754, 5.897], [8.146, 4.539, 11.323], [0.552, 4.11, 9.945], [8.563, 4.352, 5.065], [4.707, 9.624, 11.838], [5.712, 1.647, 7.449], [4.438, 9.652, 7.493], [5.797, 2.002, 5.878], [8.479, 8.87, 11.787], [2.737, 7.598, 7.678], [9.898, 2.016, 5.369], [8.238, 3.054, 24.176], [9.711, 10.052, 25.56], [1.575, 5.77, 17.245], [9.713, 3.053, 25.56], [1.874, 8.302, 24.457], [4.882, 7.95, 20.784], [0.507, 4.801, 25.928], [2.987, 6.552, 24.172], [10.193, 1.877, 19.904], [5.708, 6.554, 23.979], [8.566, 1.304, 25.989], [3.315, 4.803, 25.987], [8.236, 6.556, 24.176], [5.781, 6.91, 16.959], [5.931, 3.261, 21.816], [1.304, 1.773, 18.655], [0.506, 8.303, 25.931], [6.874, 10.268, 20.103], [5.707, 10.053, 23.979], [3.521, 10.102, 19.277], [4.577, 2.949, 20.533], [0.528, 6.496, 21.647], [0.461, 3.052, 23.972], [5.755, 1.302, 25.936], [2.989, 3.053, 24.172], [8.567, 8.305, 25.989], [4.461, 3.052, 25.562], [9.226, 2.104, 22.197], [7.124, 1.304, 24.464], [3.314, 1.304, 25.986], [8.953, 5.422, 18.806], [6.587, 1.686, 13.959], [7.126, 4.804, 24.462], [0.314, 7.896, 20.137], [3.199, 4.469, 20.595], [0.759, 9.892, 21.588], [0.458, 10.052, 23.973], [7.104, 4.926, 22.349], [0.459, 6.553, 23.974], [8.568, 4.805, 25.988], [5.811, 9.95, 21.766], [7.122, 8.304, 24.466], [1.876, 4.801, 24.457], [4.089, 0.017, 21.095], [1.413, 7.218, 18.62], [8.483, 1.16, 20.678], [4.759, 4.831, 15.224], [4.458, 10.052, 25.563], [1.549, 8.177, 22.348], [8.852, 6.672, 21.239], [1.705, 4.705, 22.301], [5.888, 6.574, 21.918], [1.875, 1.303, 24.456], [9.712, 6.553, 25.56], [1.579, 10.324, 19.781], [5.756, 4.802, 25.933], [7.544, 3.513, 20.37], [4.459, 6.551, 25.563], [5.71, 3.052, 23.978], [5.038, 7.139, 18.954], [9.869, 4.568, 21.176], [4.558, 5.035, 22.002], [3.314, 8.303, 25.985], [3.171, 8.139, 18.606], [0.506, 1.304, 25.928], [6.679, 1.32, 22.192], [7.568, 4.619, 14.582], [2.02, 4.336, 14.984], [0.478, 2.86, 21.766], [2.986, 10.053, 24.173], [8.235, 10.054, 24.176], [5.754, 8.303, 25.938], [8.626, 3.801, 15.618], [5.051, 6.605, 15.4], [3.812, 4.503, 12.641], [6.702, 0.161, 16.405], [1.24, 5.354, 12.174], [8.17, 8.951, 17.951], [5.254, 2.258, 16.628], [5.278, 1.306, 15.259], [2.893, 5.634, 11.668], [9.04, 2.296, 14.988], [0.012, 0.593, 17.335], [5.385, 9.398, 18.345], [1.429, 10.161, 15.121], [7.845, 3.586, 17.092], [7.057, 10.195, 18.064], [3.119, 1.082, 18.134], [4.431, 10.365, 15.31], [6.841, 8.307, 22.418], [10.131, 4.807, 15.825], [3.962, 2.262, 14.307], [7.916, 1.155, 18.487], [1.505, 1.182, 22.317], [1.878, 3.024, 20.138], [0.163, 9.81, 16.166], [1.145, 3.133, 17.212], [6.03, 7.2, 14.189], [6.64, 6.133, 19.988], [1.709, 5.879, 20.106], [4.077, 5.51, 19.099], [8.349, 5.2, 20.35], [3.578, 7.384, 15.31], [9.251, 9.635, 15.271], [3.522, 3.937, 14.26]]}, "structure_after_r2SCAN": {"cell_angstrom": [10.5, 10.5, 31.0], "elements": "O O O Si O Si Si Si Si O O O Si O O Si O O Si O Si O O Si O Si O Si O Si O O O O O Si O O Si O Si O O O O O O Si O O O O O O O Si O Si Si Si Si O Si O O O O O Si O O O O Hf O Hf Hf O O O O O O O O O Hf Hf O O O Hf O Hf O O O O Hf O Hf O O O Hf O Hf Hf O O O O Hf Hf Hf O Hf Hf O Hf O O O Hf Hf Hf O O O Hf O Hf O O O O O O O O Hf O O O Tc Tc O O O O O Tc Ge O O O O O Tc O O O O O O O O Tc O O O O O Tc O O Ge", "tags": "101001111001011111000011000010001111110101010010000100011110101101010100221221221222211121211122222122112111212212211112111122121221112121111222111111111111111111111111111111111", "positions_angstrom": [[3.532, 7.248, 11.993], [8.64, 5.703, 7.291], [2.197, 9.77, 8.891], [5.654, 4.928, 6.482], [6.681, 10.021, 8.591], [5.341, 0.313, 8.288], [0.583, 4.025, 11.6], [4.644, 8.159, 11.236], [1.662, 4.846, 9.0], [6.353, 4.644, 7.928], [8.553, 8.902, 7.173], [1.158, 2.592, 12.018], [1.719, 0.686, 8.272], [8.068, 1.072, 11.557], [8.19, 6.198, 11.587], [9.079, 10.351, 11.148], [2.828, 0.762, 11.597], [10.426, 10.718, 21.131], [2.967, 1.622, 5.703], [2.766, 3.223, 5.392], [8.082, 9.222, 8.67], [2.188, 3.916, 7.761], [7.864, 7.83, 9.484], [1.341, 1.222, 11.187], [8.873, 7.211, 5.144], [7.969, 4.474, 8.138], [9.904, 9.843, 5.132], [2.728, 4.519, 6.346], [9.561, 4.105, 12.047], [0.227, 0.651, 5.673], [0.451, 7.987, 6.514], [4.494, 1.259, 5.21], [7.094, 3.6, 11.854], [9.095, 10.155, 9.529], [8.306, 4.422, 9.688], [3.414, 8.805, 8.435], [1.329, 1.537, 9.583], [6.114, 7.551, 11.436], [8.563, 2.838, 5.75], [10.614, 0.208, 11.564], [8.208, 5.837, 5.72], [4.614, 0.743, 9.668], [2.876, 1.287, 7.297], [5.44, 1.615, 11.955], [8.455, 3.114, 7.364], [5.592, 3.574, 5.616], [2.944, 5.342, 9.899], [9.53, 8.482, 5.96], [0.432, 0.506, 7.289], [6.58, 5.996, 5.673], [1.726, 0.815, 5.011], [4.248, 8.222, 9.679], [4.114, 5.325, 6.607], [0.811, 6.047, 8.3], [7.326, 1.817, 5.335], [7.69, 7.65, 11.094], [1.575, 9.088, 16.959], [4.393, 0.599, 11.27], [2.188, 5.222, 16.316], [1.43, 6.865, 7.048], [6.968, 2.032, 12.277], [1.761, 5.754, 5.897], [8.237, 4.612, 11.293], [0.632, 4.124, 9.984], [8.563, 4.352, 5.065], [4.742, 9.636, 11.847], [5.712, 1.647, 7.449], [4.43, 9.687, 7.529], [5.797, 2.002, 5.878], [8.492, 8.932, 11.742], [2.737, 7.598, 7.678], [9.898, 2.016, 5.369], [9.355, 3.68, 24.017], [10.829, 10.679, 25.402], [2.51, 6.54, 17.131], [10.831, 3.679, 25.402], [2.992, 8.929, 24.299], [6.03, 8.581, 20.599], [1.625, 5.427, 25.77], [4.105, 7.179, 24.014], [11.303, 2.542, 19.735], [6.826, 7.181, 23.82], [9.684, 1.93, 25.83], [4.432, 5.429, 25.828], [9.353, 7.182, 24.018], [6.765, 7.312, 16.746], [7.032, 3.893, 21.659], [2.445, 2.459, 18.529], [1.624, 8.93, 25.772], [7.978, 10.895, 19.888], [6.824, 10.679, 23.821], [4.591, 10.739, 19.196], [5.661, 3.61, 20.397], [1.581, 7.145, 21.53], [1.578, 3.678, 23.814], [6.873, 1.929, 25.777], [4.107, 3.679, 24.014], [9.684, 8.931, 25.831], [5.578, 3.678, 25.404], [10.325, 2.757, 22.039], [8.242, 1.93, 24.306], [4.431, 1.93, 25.827], [10.085, 5.936, 18.664], [7.199, 1.882, 13.897], [8.243, 5.43, 24.304], [1.377, 8.62, 20.069], [4.289, 5.145, 20.473], [1.813, 10.504, 21.446], [1.576, 10.678, 23.815], [8.232, 5.558, 22.161], [1.576, 7.18, 23.815], [9.685, 5.432, 25.83], [6.938, 10.574, 21.65], [8.24, 8.931, 24.307], [2.994, 5.428, 24.299], [5.218, 0.63, 20.995], [2.458, 7.942, 18.544], [9.593, 1.865, 20.498], [5.802, 5.506, 14.58], [5.576, 10.679, 25.405], [2.653, 8.807, 22.202], [9.942, 7.305, 21.056], [2.806, 5.346, 22.144], [7.021, 7.204, 21.754], [2.993, 1.93, 24.298], [10.829, 7.18, 25.402], [2.661, 10.969, 19.63], [6.873, 5.429, 25.774], [8.646, 4.072, 20.218], [5.576, 7.178, 25.404], [6.828, 3.678, 23.82], [6.111, 7.752, 18.776], [10.926, 5.175, 21.087], [5.676, 5.692, 21.852], [4.431, 8.929, 25.826], [4.255, 8.778, 18.487], [1.624, 1.93, 25.77], [7.795, 1.938, 22.002], [8.497, 5.326, 14.656], [3.075, 5.159, 14.931], [1.615, 3.497, 21.63], [4.104, 10.68, 24.015], [9.353, 10.68, 24.018], [6.872, 8.929, 25.779], [9.623, 4.41, 15.531], [6.189, 7.187, 15.107], [4.186, 4.575, 12.403], [7.644, 0.834, 16.264], [1.437, 5.246, 12.251], [9.154, 9.46, 17.737], [6.294, 3.016, 16.664], [6.2, 1.846, 15.485], [3.023, 5.627, 11.629], [9.987, 2.978, 14.732], [1.273, 1.36, 17.015], [6.455, 10.012, 18.165], [2.458, 10.646, 14.778], [8.959, 4.037, 17.024], [8.143, 10.764, 17.971], [4.286, 1.796, 18.133], [5.109, 11.122, 15.809], [7.971, 8.935, 22.251], [11.135, 5.395, 15.728], [4.854, 2.844, 14.504], [9.136, 1.662, 18.247], [2.596, 1.805, 22.145], [2.986, 3.69, 20.015], [1.263, 10.486, 15.952], [2.3, 3.873, 17.137], [7.295, 7.893, 14.088], [7.747, 6.729, 19.799], [2.757, 6.56, 19.974], [5.133, 6.158, 18.946], [9.445, 5.798, 20.206], [4.78, 8.064, 15.003], [10.272, 10.334, 15.192], [4.407, 4.454, 14.124]]}, "run_times": ["melt and quench of 2 cells with the learned potential PET-MAD, 64 runs (177 atoms): 2,318 to 9,558 s each on 4 vCPUs (AMD EPYC, Intel Xeon).", "r²SCAN relaxation, 124 runs (177 atoms): 171 to 2,116 s each on 16 vCPUs (AMD EPYC, Intel Xeon).", "HSE06 single point, 3 runs (177 atoms): 938 to 993 s each on 16 vCPUs (AMD EPYC)."]}